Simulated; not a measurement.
{"formula": "CaHgP2O7", "space_group": "P-1", "property": "electric field gradients and quadrupole couplings", "method": {"name": "r²SCAN", "program": "dft", "known_error": "These runs use's own PAW data, which differ from the ground state's."}, "notes": ["The gradients are for atoms at rest. Vzz is the tensor's principal value of largest size. A coupling is the size of eQVzz/h, for the isotope's tabulated quadrupole moment Q (Stone, IAEA, INDC(NDS)-0833, 2021). A site's number counts its element's sites in the structure's order.", "Spin–orbit coupling is left out, which can move the gradients at and beside Hg. In our tests it moved some heavy elements' by next to nothing, and Bi's in Bi₂Se₃ by over half.", "We haven't compared a gradient at Hg with measurement, so the known error doesn't cover it.", "The remaining notes are on the crystal's structure and ground state.", "The gap in r²SCAN is typically 20 to 30% too narrow, by our tests."], "caution": "Some of these results are doubtful; see the notes after them.", "structure": {"cell": {"a": 6.567, "b": 6.655, "c": 6.782, "alpha": 85.32, "beta": 88.08, "gamma": 66.48}, "sites": [["Ca", "2i", 0.206, 0.2547, 0.3874], ["Hg", "2i", 0.2382, 0.8871, 0.859], ["P", "2i", 0.2857, 0.7572, 0.3623], ["P", "2i", 0.302, 0.3688, 0.8721], ["O", "2i", 0.1245, 0.6018, 0.8684], ["O", "2i", 0.1501, 0.955, 0.2191], ["O", "2i", 0.1626, 0.6192, 0.4414], ["O", "2i", 0.244, 0.2199, 0.7474], ["O", "2i", 0.3811, 0.8483, 0.5187], ["O", "2i", 0.3807, 0.2636, 0.0788], ["O", "2i", 0.4868, 0.5989, 0.2348]], "relaxed_in": "r²SCAN", "starting_structure": "a guess, made by putting other elements into another crystal's structure, and relaxing or resizing it with learned potentials"}, "values": {"sites": {"Ca": {"Vzz_1e21_V_per_m2": -2.14, "asymmetry": 0.56, "isotope": "43Ca", "quadrupole_coupling_size_MHz": 2.11, "highest_NQR_line_MHz": 0.438}, "Hg": {"Vzz_1e21_V_per_m2": 15.7, "asymmetry": 0.81, "Vzz_axis": "towards a neighbouring O", "isotope": "201Hg", "quadrupole_coupling_size_MHz": 147, "highest_NQR_line_MHz": 81.3}, "P1": {"Vzz_1e21_V_per_m2": 5.5, "asymmetry": 0.49}, "P2": {"Vzz_1e21_V_per_m2": 6.74, "asymmetry": 0.15}, "O1": {"Vzz_1e21_V_per_m2": 8.45, "asymmetry": 0.81, "isotope": "17O", "quadrupole_coupling_size_MHz": 5.23, "highest_NQR_line_MHz": 1.43}, "O2": {"Vzz_1e21_V_per_m2": 7.54, "asymmetry": 0.37, "isotope": "17O", "quadrupole_coupling_size_MHz": 4.67, "highest_NQR_line_MHz": 1.36}, "O3": {"Vzz_1e21_V_per_m2": 8.41, "asymmetry": 0.44, "isotope": "17O", "quadrupole_coupling_size_MHz": 5.2, "highest_NQR_line_MHz": 1.51}, "O4": {"Vzz_1e21_V_per_m2": 8.59, "asymmetry": 0.6, "isotope": "17O", "quadrupole_coupling_size_MHz": 5.32, "highest_NQR_line_MHz": 1.5}, "O5": {"Vzz_1e21_V_per_m2": 7.69, "asymmetry": 0.3, "isotope": "17O", "quadrupole_coupling_size_MHz": 4.76, "highest_NQR_line_MHz": 1.4}, "O6": {"Vzz_1e21_V_per_m2": 8.57, "asymmetry": 0.75, "isotope": "17O", "quadrupole_coupling_size_MHz": 5.3, "highest_NQR_line_MHz": 1.46}, "O7": {"Vzz_1e21_V_per_m2": 12.9, "asymmetry": 0.38, "isotope": "17O", "quadrupole_coupling_size_MHz": 8.01, "highest_NQR_line_MHz": 2.34}}}, "ground_state": {"method": "r²SCAN", "program": "dft", "energy_above_hull_meV_per_atom": 0, "magnetic_order": "none"}, "notes_on_the_results": {"notes": ["Where the asymmetry is near 1, Vzz's sign and axis say little."]}, "run_times": {"this_property": ["r²SCAN single point with electric field gradients (22 atoms, 150 k-points): 1.9 min on 4 vCPUs (Intel Xeon)."]}}